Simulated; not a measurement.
{"formula": "SmCrO4", "space_group": "I4_122", "property": "lattice thermal conductivity", "of": {"temperature_K": 300}, "method": {"name": "the phonons' Boltzmann equation with three-phonon, four-phonon and isotope scattering but none by spins, and wave-like tunnelling between branches, on forces from r²SCAN+U", "program": "Our DFT code, phono3py 4.13 and FourPhonon 1.3, with our own scripts for the force constants", "known_error": "Our test against measurement left out runs that failed such a check."}, "notes": ["The forces are those of the ferromagnetic state that was calculated, at 0 K. Heat that the spins carry is left out, and so is their scattering of phonons. That scattering would lower the lattice's part, above all where the spins are disordered. In our test at 300 K, MnF₂, MnO and MnTe, and NiO and Fe₂O₃ with a U, came out at 0.7 to 1.4 times their measured conductivities, but Cr₂O₃ at 3.4 times.", "The 4f levels of Sm, which scatter phonons and hold heat in a real crystal, are left out.", "Wavevectors q are in the reciprocal axes of the conventional cell.", "Our tests of these vibrations against measurement had no crystal with a partly filled 4f shell in the core.", "The remaining notes are on the crystal's structure and ground state.", "Sm is calculated as trivalent, with its 4f electrons held in the core, so their moment and levels are left out. Its PAW file is pslibrary's, regenerated with an added f projector that was set by agreement with VASP.", "Sm's empty 4f level may really lie below the conduction band, and narrow the gap.", "r²SCAN+U can choose the wrong magnetic order, or give one to a crystal that really has none.", "With a U, an order of the d orbitals can distort a crystal far more than it really does."], "caution": "Some of these results are doubtful; see the notes after them.", "structure": {"cell": {"a": 7.25, "c": 6.336}, "sites": [["Sm", "4a", 0, 0, 0], ["Cr", "4b", 0, 0, 0.5], ["O", "16g", 0.0052, 0.1799, 0.3291]], "relaxed_in": "r²SCAN+U (U = 1 eV on Cr)", "starting_structure": "a measured one from the Crystallography Open Database"}, "values": {"conductivity_W_per_m_K": null}, "ground_state": {"method": "r²SCAN+U", "program": "our DFT code", "energy_above_hull_meV_per_atom": 0, "magnetic_order_without_4f_moments": "ferromagnetic"}, "notes_on_the_results": {"notes": ["Those differ slightly, which adds to the error of any difference between the runs, and can by itself fail a check.", "The conductivity isn't settled, since the fitted force constants miss the harmonic forces by 6.9%, where the limit is 5%. That is a failure of the fit, which in a magnet or a metal can come of the electrons changing their state as the atoms move.", "The fitted force constants miss the cubic forces by 28.2%, where the limit is 25%. That is a failure of the fit, which in a magnet or a metal can come of the electrons changing their state as the atoms move. The solution itself came to 6.58 W/(m K), as a mean over directions. That and the figures below may be far off, and count as no values. The force constants were fitted to the forces in 112 randomly displaced supercells, with Born charges found by perturbation theory in our DFT code with PBEsol+U, on the crystal as relaxed in that, with a U of 2.8 eV on Cr.", "By direction, the solution came to 5.87 W/(m K) in the plane of a and b, and 7.99 along c.", "The heat capacity is 2.28 MJ/(m³ K). In displacements as large as classical thermal motion's, the cubic forces are 16% of the harmonic ones. The strongest bonds set that figure, which says little of a loosely held atom. Over all the modes, most of which carry little heat, the phonons' widths are on average 2.9% of their frequencies. Four-phonon collisions make 8% of the scattering of those that carry the heat.", "Half of the heat is carried by phonons below 61 cm⁻¹, and nine tenths below 146, in a spectrum that reaches 934 and whose widest gap runs from 457 to 718. Half is carried by free paths of over 35 nm, in modes that hold 1.2% of the heat capacity. Half is carried by phonons that are faster than 3.3 km/s, and half by those that live longer than 9.7 ps. These medians follow whichever modes still carry the heat, so more scattering can raise them.", "By frequency, in steps of 50 cm⁻¹ from zero, the shares of the heat are 34, 48, 8, 4, 1 and 1%, with 5% above 300. By branch, counted from the lowest at each wavevector, the first 6 carry 34, 30, 20, 1, 1 and 2%, and the other 30 together 11%.", "These are the 8 modes with the largest shares of the heat on this mesh of 686 wavevectors, each with its number of equivalent wavevectors, its frequency, speed and lifetime, and their joint share: branch 3 at q = (1/7, 0, 1/7), ×8, 66 cm⁻¹, 6.6 km/s, 15 ps, 5.0%; branch 2 at q = (1/7, 0, 0), ×4, 19 cm⁻¹, 2.8 km/s, 110 ps, 3.5%; branch 3 at q = (1/7, 0, 0), ×4, 42 cm⁻¹, 6.2 km/s, 20 ps, 3.1%; branch 3 at q = (1/7, 1/7, 1/7), ×8, 71 cm⁻¹, 6.1 km/s, 12 ps, 3.0%; branch 1 at q = (1/7, 0, 1/7), ×8, 23 cm⁻¹, 2.6 km/s, 56 ps, 2.9%; branch 3 at q = (0, 0, 1/7), ×2, 58 cm⁻¹, 7.5 km/s, 21 ps, 2.8%; branch 2 at q = (1/7, 0, 1/7), ×8, 40 cm⁻¹, 4.0 km/s, 20 ps, 2.4%; branch 1 at q = (1/7, 0, 0), ×4, 10 cm⁻¹, 1.6 km/s, 220 ps, 2.2%. The modes nearest Γ also stand for the longer waves that the mesh misses, so their shares, and those of the lowest frequencies, depend on the mesh.", "It would be 10% higher without four-phonon scattering, 1% higher with one isotope of each element, and 1% higher by relaxation times. Tunnelling between modes gives 6% of it, or 0.40 W/(m K), which is left out of the shares of the heat above. Our own correction for the longest sound waves, which phono3py's mesh samples poorly, gives 12% of the conductivity. In grains of 100 nm, whose walls scatter every phonon, it is 4.50 W/(m K), or 68% as much. That includes 0.40 W/(m K) of tunnelling, which was calculated again with the walls' scattering added to the modes' widths. Of the heat in those grains, tunnelling aside, half is carried below 71 cm⁻¹ and nine tenths below 172, and the lowest three branches carry 77%. With tunnelling, the conductivity within such a grain is 4.08 W/(m K) along a, 4.08 along b and 5.34 along c. Tunnelling isn't calculated again for the mean values without four-phonon scattering and with one isotope of each element, but is held at 0.40 W/(m K).", "By the fitted force constants, the lowest optical mode at Γ is 80 cm⁻¹, moving the atoms mostly perpendicular to c, with 100% of its kinetic energy on O; and the lowest mode of the waves that double the cell, at the zone-boundary point q = (0, 0, 1), is 38 cm⁻¹, moving the atoms mostly perpendicular to c, with 60% of its kinetic energy on Sm, 21% on O and 19% on Cr. Under 40 cm⁻¹ the fit can be off by tens of cm⁻¹, and can hide a weak instability. A mode can be low because its atoms are heavy, so these shares needn't show which atom is held most loosely.", "A separate calculation of its harmonic spectrum, by frozen waves, found no imaginary mode at its own wavevectors.", "The remaining notes are on the crystal's structure and ground state.", "The crystal's structure is within 0.1 Å of space group I4_1/amd.", "The crystal's relaxation began in space group I4_1/amd with 12 atoms in the primitive cell, and didn't keep that symmetry.", "In our tests on oxides of tetravalent or pentavalent Cr, so narrow a gap in r²SCAN with a U was typically a quarter of HSE06's. So it may be several times too narrow, though the only one that we could set against measurement was too wide."]}, "run_times": {"this_property": ["Drawing of randomly displaced supercells: 2 s on 4 vCPUs (AMD EPYC).", "Our DFT code, r²SCAN+U single point, 114 runs (spin-polarised): from 44 s (36 atoms, 32 k-points) to 12 min (60 atoms, 24 k-points) on 16 vCPUs, summing to 5.3 h.", "Our DFT code, r²SCAN+U single point, 4 runs (spin-polarised): from 5.2 min (48 atoms, 24 k-points) to 32 min (60 atoms, 72 k-points) on 16 vCPUs (AMD EPYC), summing to 86 min.", "Our DFT code, r²SCAN+U single point, 4 runs (60 atoms, spin-polarised): from 18 min (24 k-points) to 44 min (72 k-points) on 32 vCPUs, summing to 1.8 h.", "Our DFT code, r²SCAN+U single point, with its SCF unconverged, 3 runs (60 atoms, spin-polarised): from 14 min (24 k-points) to 61 min (72 k-points) on 16 vCPUs (AMD EPYC), summing to 89 min.", "Our DFT code, PBEsol+U single point, 5 runs (12 atoms, spin-polarised): from 6 s (3×3×3 k-mesh, light settings) to 20 s (6×6×6 k-mesh) on 4 vCPUs (AMD EPYC), summing to 59 s.", "Our DFT code, PBEsol+U search for the lowest filling of the orbitals, 2 runs (12 atoms, 3×3×3 k-mesh, spin-polarised, light settings): 9 to 93 s each on 4 vCPUs (AMD EPYC).", "Our DFT code, PBEsol+U relaxation (12 atoms, 5×5×5 k-mesh, spin-polarised, 9 steps): 2.1 min on 4 vCPUs (AMD EPYC).", "Our DFT code, PBEsol+U relaxation (12 atoms, 6×6×6 k-mesh, spin-polarised, 2 steps): 15 s on 16 vCPUs (AMD EPYC).", "Our DFT code, PBEsol+U single point with band energies (12 atoms, 6×6×6 k-mesh, bands at 97 k-points, spin-polarised): 16 s on 16 vCPUs (AMD EPYC).", "Our DFT code, PBEsol+U single point with band energies (12 atoms, 6×6×6 k-mesh, bands at 36 k-points, spin-polarised): 51 s on 4 vCPUs (AMD EPYC).", "Our DFT code, PBEsol+U DFPT permittivity and Born charges with their ground state (12 atoms, 6×6×6 k-mesh, 6×6×6 k-mesh for the field's response in a reduced basis, 10×10×10 k-mesh for the sum of the electric susceptibility, spin-polarised): 2.9 min on 16 vCPUs (AMD EPYC).", "phono3py and FourPhonon, phonon Boltzmann transport with three-phonon scattering and randomly sampled four-phonon processes, after a fit of force constants to given forces (12 atoms, 686 three-phonon q-points): 3.3 min on 16 vCPUs (Intel Xeon).", "Together these used 190 vCPU-hours."]}}